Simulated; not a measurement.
{"property": "XPS core-level shifts at a defect", "host": "SiGe, ordered as zinc blende (the real alloy is random)", "formula": "SiGe", "space_group": "F-43m", "defect": "Ir on a site of Si", "symbol": "Ir_Si(+1)", "charge": 1, "series": ["Core-level shifts of the host's atoms around a guest on a site of Si in SiGe, ordered as zinc blende (the real alloy is random)"], "method": "Every value is calculated by DFT, and not measured, in the plane-wave PAW program VASP 6.6.1. The cell has 216 sites, on a lattice from r²SCAN in our DFT code, with one mean-value k-point, a cutoff of 410 eV, a finer grid for the density than usual and the PAW files Ge_GW, Ir and Si_GW. The Ge that gets a hole has Ge_d_GW instead, whose d shell is in the valence, both with the hole and without, but not in the relaxation or the table of atoms. The start is the lowest state of this charge in an earlier search of many sites, shapes and spins, in r²SCAN and HSE06. Its relaxation is in the meta-GGA r²SCAN, as a closed shell. That state's bonds, charges and core levels are used to choose at most three atoms, within 5.5 Å of the defect. On that structure, r²SCAN, the screened hybrid HSE06 and the GGA PBEsol give each one's binding energy as the difference of two total energies (ΔSCF), without and with a whole core hole. Its electron leaves the cell, the valence electrons relax, and the atoms and the other core electrons are held. The hole has no spin, and there is no spin–orbit coupling. Such an energy holds a constant of the PAW file, so only its shift is given, from a reference in the same supercell. Our own code aligns each cell with the perfect one by its far atoms' core levels, and takes out the potential of a charged defect's images, as Kumagai and Oba's point charges (Phys. Rev. B 89, 195205) in the crystal's calculated static permittivity. Bader charges are from critic2, with the smooth valence density summed in the whole density's basins, so they can differ from all-electron ones. The warm-ups start from neutral atoms' density, which in a charged cell draws a harmless warning from VASP's mixer (BRMIX).", "definitions": "A positive shift is to a higher binding energy. It's that between two peaks of one sample, with one Fermi level, in the limit of few defects. A defect that moves the Fermi level also moves all the peaks together, which isn't counted. A charged defect's own potential is counted, with no screening by free carriers or by a nearby defect of the other sign. The initial-state part is from the Kohn–Sham core level in the ground state, and the screening part is the rest, which is negative where the electrons screen the hole better than at the reference. The final state is the one that an SCF with a closed shell reached, and there are no satellites, widths or intensities. Few atoms lie beside a dilute defect, so a shift doesn't show that its peak could be seen. A small v is a vacancy.", "lab_check": "This method missed its lab check, whose mark was a mean miss of 25%. On 36 shifts of a host's atom with one or two known bonds changed, r²SCAN's mean miss was 0.63 eV, or 56% of the measured shifts' mean size (59% in HSE06 and 52% in PBEsol). Of the 34 that were measured at 0.3 eV or more, it gave 33 the right sign and 1 almost no shift, but it gave the smaller shift of Si–H in silicon the wrong sign. All are lines of O, C, Si, Ge or As, so no metal's line was checked, and none was measured at a lone defect in a bulk crystal. They are of the same bond at a surface, at an interface or in a film, where its strain, screening and charge differ. Our shift was too large in 13 of the 14 where our defect was charged (mostly O–H), and too small in 15 of the 22 where it was neutral. On 6 shifts between two forms of a guest, mostly in heavily doped or implanted samples, r²SCAN's mean miss was 2.55 eV (89%), with every sign right. Most of that miss is from two shifts in SiO₂ between forms of opposite charge, which it made about 2.5 times too large.", "known_error": "In our tests in r²SCAN, a cell about twice as large moved 35 shifts at 16 charged defects by a mean 0.02 eV (1.5% of their mean size) and at most 0.08, and 12 shifts at 6 neutral ones by a mean 0.04 eV (6%) and at most 0.15, at a deep defect in silicon. A cutoff of 600 eV with harder PAW files for the light elements moved 20 shifts by a mean 0.01 eV (0.7%). Like atoms' core levels in the perfect cells differ by up to 0.04 eV, and mostly by under 0.01, so a shift of under 0.1 eV means little. Searching 47 defects again, with three times the random moves, found a state that was over 0.1 eV lower at 5 of their 154 stable charges (3%), all in oxides.", "notes": ["Of the reference Ir_Si(-1): In the search for starts, the same atoms had a lower state as another defect, so this one is metastable.", "Of the reference Ir_Si(-1): In the search for starts, another spin was too close to this closed shell to tell which is lower.", "With one k-point, atoms that should be alike beside a deep defect in silicon can differ in their places and shifts, and the most shifted of them is the one given. This host's narrow gap probably gives it the same error.", "Ir's PAW file holds its 5s and 5p shells frozen. It wasn't tested, but in our tests on gas molecules such files made W's and Pt's 4f shifts 31 and 4% larger than all-electron ΔSCF's in PySCF.", "In our tests on a few gas molecules, the frozen core of this PAW file for Si made Si 2p shifts about 10% larger than all-electron ΔSCF's in PySCF with bonds to F or Cl, and about 20% with bonds to O."], "lines": [{"line": "Ir 4f", "atom": "Ir1", "which": "the defect's own Ir", "neighbours_in_r²SCAN": "4 Ge at 2.39 Å", "against": "the line of Ir_Si(-1) in the same crystal", "no_value": {"r²SCAN": "With the core hole, the far atoms feel about half of the usual charge or less, by a rough test of ours. So unless a filled defect level is only polarised, the valence band may have given the defect much of an electron, leaving a hole spread over the cell, whose energy this cell can't give."}}, {"line": "Ge 2p", "atom": "Ge2", "which": "the Ge whose bonds the defect changes most, or one of several such, which is on or near a site of its own, 2.4 Å from the nearest part of the defect", "neighbours_in_r²SCAN": "1 Ir at 2.39 Å and 3 Si at 2.42 Å", "against": "the line of Ge in the perfect crystal", "note": "With the hole the lowest empty level lies only 0.10 eV in PBEsol above the highest filled one, at this k-point. So some charge may have fallen towards that hole, or another final state may lie close by, and this shift is less sure.", "shift_eV": {"r²SCAN": 0.23, "HSE06": 0.3, "PBEsol": 0.19}, "agreement_between_methods": "The three methods agree on the sign. They span 0.11 eV, or 46% of their mean size.", "parts_in_r²SCAN_eV": {"initial_state": 0.29, "screening": -0.06}, "alignment_and_images_included_in_r²SCAN_eV": 0.16, "reference_sites_in_r²SCAN": [{"neighbours": "4 Si at 2.40 Å", "Bader_charge_e": -0.35}]}, {"line": "Si 2p", "atom": "Si12", "which": "of the Si at and around the defect, the one with the largest initial-state shift, which is on or near a site of its own, 3.9 Å from the nearest part of the defect", "neighbours_in_r²SCAN": "4 Ge at 2.40 to 2.42 Å", "against": "the line of Si in the perfect crystal", "shift_eV": {"r²SCAN": 0.18, "HSE06": 0.2, "PBEsol": 0.16}, "agreement_between_methods": "The three methods agree on the sign. They span 0.04 eV, or 22% of their mean size.", "parts_in_r²SCAN_eV": {"initial_state": 0.22, "screening": -0.04}, "alignment_and_images_included_in_r²SCAN_eV": 0.15, "reference_sites_in_r²SCAN": [{"neighbours": "4 Ge at 2.40 Å", "Bader_charge_e": 0.35}]}], "structure_in_r²SCAN": {"shape": "One Ir lies on a 4-fold site of Si, with 4 Ge at 2.39 Å.", "largest_force_eV_per_Å": 0.03, "triplet_above_the_closed_shell_at_this_structure_and_k_point_eV": 0.68, "nearest_and_most_shifted_atoms": {"columns": "atom, x, y and z (Å from the defect's middle), and initial-state shift (eV; Ge 2p, Ir 4f and Si 2p) from its own site in the perfect crystal, or for one of the defect's own atoms from its reference. The initial-state shifts of Ge are rough here, with the d shell frozen, which has moved them by up to 0.6 eV, or more than their size", "rows": ["Ir1 0.000 0.000 0.000 +1.03", "Ge2 1.381 -1.380 1.382 +0.32", "Ge3 -1.370 -1.405 -1.370 +0.27", "Ge4 -1.370 1.371 1.406 +0.28", "Ge5 1.405 1.371 -1.369 +0.28", "Si6 -2.760 0.004 -2.760 +0.21", "Si7 -0.003 2.761 -2.760 +0.21", "Si8 -2.760 2.761 -0.003 +0.21", "Si9 2.792 -0.037 -2.762 +0.22", "Si10 0.037 -2.792 -2.763 +0.22", "Si11 -2.763 -2.791 0.038 +0.22", "Si12 -2.763 -0.037 2.792 +0.22", "Si13 0.038 2.763 2.792 +0.22", "Si14 2.792 2.764 0.038 +0.22", "Si15 2.784 -2.783 -0.006 +0.21", "Si16 -0.007 -2.784 2.785 +0.21"]}, "references": {"Ir_Si(-1)": "One Ir lies on a 4-fold site of Si, with 4 Ge at 2.36 to 2.38 Å."}, "primitive_cell_Å": ["2.7734 -2.7734 0.0000", "-2.7734 0.0000 -2.7734", "2.7734 2.7734 0.0000"], "supercell_matrix": [[3, 6, 3], [3, 0, 3], [3, 0, -3]], "nearest_image_Å": 16.6}, "run_times": ["r²SCAN relaxation in VASP, with core levels and a triplet's single point, 2 runs (216 atoms): 887 to 1,238 s each on 16 vCPUs (AMD EPYC, Intel Xeon).", "r²SCAN relaxation of the perfect cell in VASP, with core levels (216 atoms): 697 s on 16 vCPUs (AMD EPYC).", "r²SCAN single point in VASP, and its Bader charges in critic2, 3 runs (216 atoms): 859 to 956 s each on 16 vCPUs (AMD EPYC).", "r²SCAN single points without a core hole and with each, in VASP, from a semilocal warm-up, 5 runs (216 atoms): 762 to 2,454 s each on 16 vCPUs (AMD EPYC, Intel Xeon).", "HSE06 single point without a core hole, in VASP, from a semilocal warm-up, 4 runs (216 atoms): 1,631 to 2,587 s each on 16 vCPUs (AMD EPYC, Intel Xeon).", "HSE06 single point with a core hole, in VASP, from a semilocal warm-up, 4 runs (216 atoms): 1,538 to 2,358 s each on 16 vCPUs (AMD EPYC).", "PBEsol single points without a core hole and with each, in VASP, from a semilocal warm-up, 4 runs (216 atoms): 280 to 1,598 s each on 16 vCPUs (AMD EPYC, Intel Xeon).", "PBEsol single point without a core hole, in VASP, from a semilocal warm-up (216 atoms): 227 s on 16 vCPUs (Intel Xeon)."]}